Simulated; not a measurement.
{"formula": "Sr3Ni4Cu2P6", "space_group": "Immm", "property": "plasma frequency and Fermi velocity", "method": {"name": "r²SCAN", "program": "The DFT code and BoltzTraP2 26.3.1", "known_error": "In our tests on 28 metals, its plasma frequencies missed the measured ones by 13% in the median and were mostly too high, most of all in the magnets Fe and FeSn, at 1.7 and 2.6 times the measured."}, "notes": ["BoltzTraP2 interpolated the bands from 980 irreducible k-points. The sums over the Fermi surface are at 300 K, without spin–orbit coupling. The plasma frequency is Drude's, unscreened. All electrons are taken to have one mean free path λ, which isn't calculated. Correlations that make electrons heavier are left out."], "values": {"plasma_frequency_eV": 3.76, "rms_fermi_velocity_1e5_m_per_s": 4.26, "resistivity_times_mean_free_path_1e-16_ohm_m2": 15.7, "lowest_plasma_frequency_eV": 2.9, "highest_plasma_frequency_eV": 4.72, "resistivity_times_mean_free_path_along_best_axis_1e-16_ohm_m2": 10.2, "resistivity_times_mean_free_path_along_worst_axis_1e-16_ohm_m2": 25.9}, "structure": {"cell": {"a": 3.938, "b": 10.653, "c": 11.857}, "sites": [["Sr", "2a", 0, 0, 0], ["Sr", "4i", 0, 0, 0.3161], ["Ni", "8l", 0, 0.2615, 0.1559], ["Cu", "4h", 0, 0.2314, 0.5], ["P", "4g", 0, 0.39, 0], ["P", "8l", 0, 0.3412, 0.332]], "relaxed_in": "r²SCAN", "starting_structure": "a calculated one, made by putting other elements into a structure from the Materials Project or the Crystallography Open Database and relaxing it with the learned potential PET-OMat"}, "ground_state": {"method": "r²SCAN", "program": "dft", "energy_above_hull_meV_per_atom": 45, "magnetic_order": "none"}, "notes_on_the_results": {"notes": ["The plasma frequency is 4.72 eV along a, 3.42 along b and 2.90 along c, with a root mean square of 3.76. On their own k-mesh, these sums have 0.49 states per eV and atom at the Fermi level.", "The resistivity times λ is 10.2 × 10⁻¹⁶ Ω m² along a, 18.5 along b and 25.9 along c, with a harmonic mean of 15.7."]}, "run_times": {"this_property": ["r²SCAN single point with band energies, 8 runs (15 atoms, 192 k-points): from 13 s (bands at 60 k-points) to 39 s (bands at 320 k-points) on 16 vCPUs (AMD EPYC), summing to 3.9 min.", "BoltzTraP2, band interpolation and Boltzmann transport, 4 runs (15 atoms, 9 bands): from 3 s (60 irreducible k-points) to 8 s (980 irreducible k-points) on 4 vCPUs (AMD EPYC), summing to 19 s.", "Together these used 64 vCPU-minutes."]}}